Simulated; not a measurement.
{"formula": "Mn11Ge8", "space_group": "Pnma", "property": "vacancy", "of": {"defect": "Ge vacancy", "charge": 0}, "method": {"name": "r²SCAN supercell, relaxed in a fixed cell", "program": "dft", "known_error": "In 25 pure metals the vacancy's energy was 0.3 eV from the measured one on average and up to 1.1 eV off; no alloy or metallic compound was checked, and of magnetic compounds only two oxides, whose O vacancies were 0.3 and 0.9 eV too high."}, "notes": ["An element's sites are numbered in the order in which the structure lists them.", "The remaining notes are on the crystal's structure and ground state.", "r²SCAN can give a metal moments that are too large, or that the real one lacks, and can choose the wrong order.", "r²SCAN's large moments on Mn made several metals' volumes over 5% too large in our tests."], "values": {"formation_energy_with_its_atom_put_in_its_element_eV": null, "element_as": null, "change_of_net_moment_muB": null}, "structure": {"cell": {"a": 13.231, "b": 5.074, "c": 15.958}, "sites": [["Mn", "4c", 0.044, 0.25, 0.0974], ["Mn", "4c", 0.1312, 0.25, 0.5419], ["Mn", "4c", 0.1896, 0.25, 0.2483], ["Mn", "4c", 0.2506, 0.25, 0.9708], ["Mn", "4c", 0.3639, 0.25, 0.1532], ["Mn", "4c", 0.3748, 0.25, 0.4914], ["Mn", "4c", 0.4331, 0.25, 0.6975], ["Mn", "8d", 0.0595, 0.0016, 0.3793], ["Mn", "8d", 0.1342, 0.5036, 0.8263], ["Ge", "4c", 0.0057, 0.25, 0.2473], ["Ge", "4c", 0.0492, 0.25, 0.9382], ["Ge", "4c", 0.0833, 0.25, 0.6953], ["Ge", "4c", 0.2244, 0.25, 0.403], ["Ge", "4c", 0.2967, 0.25, 0.8075], ["Ge", "4c", 0.4436, 0.25, 0.0155], ["Ge", "8d", 0.2117, 0.5049, 0.1131]], "relaxed_in": "r²SCAN", "starting_structure": "a calculated one from the Materials Project"}, "ground_state": {"method": "r²SCAN", "program": "dft", "energy_above_hull_meV_per_atom": 27, "magnetic_order": "ferromagnetic"}, "notes_on_the_results": {"notes": ["Its energy isn't settled. Its run on the final, finer k-points didn't finish, which leaves only its energy on the relaxation's. In a supercell of 152 atoms that repeats every 10.1 Å, the calculation gave 0.49 eV for the vacancy on Ge7, against Ge (space group Fd-3m). The cell's net moment changed by +1.94 μB. A lone vacancy's energy in this crystal may be very different, so nothing here counts as a value. A learned potential (PET-OMat) gave DFT its first guess."]}, "run_times": {"this_property": ["Choice of a supercell: 2 s on 16 vCPUs (AMD EPYC).", "The learned potential PET-OMat, relaxations of a supercell with a vacancy (151 atoms, 7 defect positions): 51 s on 16 vCPUs (Intel Xeon).", "r²SCAN relaxation in a fixed cell, 2 runs (12 k-points, spin-polarised, 4 steps): 9.5 min (152 atoms) and 13 min (151 atoms) on 16 vCPUs (Intel Xeon).", "r²SCAN single point (76 atoms, 144 k-points, spin-polarised): 9 s on one H100 GPU.", "r²SCAN single point, 2 runs (spin-polarised): 67 s (76 atoms, 24 k-points) and 6.7 min (151 atoms, 12 k-points) on 16 vCPUs.", "r²SCAN single point, out of memory (151 atoms, 72 k-points, spin-polarised): 41 s on 16 vCPUs (Intel Xeon).", "Together these used 8.4 vCPU-hours and 9 s of an H100.", "Its runs, timed or not, include those on the perfect crystal, but not any shared ones behind its element's energy."]}}